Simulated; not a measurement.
{"material": "amorphous Al₀.₉Ba₀.₁O₁.₄₅ on GaSb", "family": "amorphous insulators on silicon, germanium and other cubic channels", "design": {"channel": "GaSb", "host": "Al", "guest": "Ba", "share": 0.1, "nitrogen": 0}, "what": "one periodic stack of amorphous Al₀.₉Ba₀.₁O₁.₄₅ and GaSb(001), with two interfaces", "formula": "Al66Ba7Ga48O118Sb40", "method": "A stack is periodic, with two abrupt interfaces on GaSb(001), and has no native oxide, interlayer, hydrogen or fixed charge. Both of the channel's faces end in Ga. The insulator has just enough extra anions to take the electrons of the faces' cut bonds. The insulator was melted and quenched between the faces by the learned potential PET-MAD, with every mass set to 25 u, under restraints that keep the channel whole, its back bonds free of anions, the anions apart and the film unpolarised. Then r²SCAN relaxed it for up to about eight steps at one k-point, with the channel's inner planes held, and lined up the two sides by the potentials at their atoms. The insulator's edges are medians over 6 cells of the glass alone, which PET-MAD quenched and r²SCAN relaxed. They are from PBE0 with 1/ε∞ of exact exchange, in one snapshot of PET-MAD's zero-point and 300 K vibrations. The channel's edges are HSE06's at r²SCAN's lattice, with the valence edge raised as spin–orbit coupling raises r²SCAN's. The code is our DFT code, but for the channel's lattice and spin–orbit shift and the glass's ε∞, which are VASP's.", "check_against_measurements": {"summary": "This method failed its check, against internal photoemission from one group on 12 channels and photoemission from seven groups on silicon. Between channels, a change in the insulator's conduction edge over the channel's valence edge was 0.68 eV off (root mean square), where 0.5 was allowed and predicting no change gives 0.70. A change of insulator was 0.69 eV off for electrons, against 0.64, and 0.87 for holes, against 0.92. Without silica, both were about twice as far off as predicting no change. Against internal photoemission, the conduction edges of insulators other than silica lay 0.5 eV too low on silicon, on average, and 0.5 eV too high on germanium. Barriers for holes were 0.7 eV too high on average, and Al₂O₃'s and HfO₂'s on silicon 0.9 to 2.3 eV too high. Nine of the alloy channels weren't compared, SiGe among them. The channel's gap, which the barrier for electrons subtracts, is unchecked, as are the density, the permittivity and the bonds.", "properties": {}}, "caveats": ["The potential feels no long-range field, and it sets where the ions near the interface end up, and so the interface's dipole. Melting eight pairs again in r²SCAN moved their mean barriers by up to 0.7 eV, and the standard errors leave that out.", "A stack has a gap if r²SCAN gives it over 0.3 eV at its one k-point. The others are averaged in, and the mean is unsound if they are the majority.", "By our own rule, a cell is partly crystallised if its cations' strongest Bragg peak is over half a perfect crystal's. Glassy ones have 0.15 to 0.4 of it, and some lie between.", "The hybrid's gaps of these glasses can miss those of real films by about 2 eV either way. Silica's is 9.9 eV against a measured 8.9 (Afanas'ev and Stesmans, 2000)."], "against_photoemission": "This very pair wasn't compared. In the check's Al₂O₃ on GaSb, the insulator's conduction edge over the channel's valence edge is within 0.1 eV of one group's measured value, and the barrier for holes is 1.14 eV above what follows from that group's gap of the insulator. This design may miss by another amount.", "this_stack": {"electron_barrier_ev": 1.905, "hole_barrier_ev": 4.759, "r2scan_gap_at_one_k_point_ev": 1.014}, "mean_of_all_stacks": {"electron_barrier_ev": 2.373, "hole_barrier_ev": 4.291, "percent_with_a_gap": 90.0}, "partly_crystallised": false, "strongest_bragg_peak_of_the_cations": 0.128, "mean_atom_of_the_channel_faces": {"bonds_to_insulator_anions": 2.125, "bonds_to_insulator_cations": 0.312, "bonds_along_the_face": 0.0, "share_with_under_four_bonds": 0.125}, "largest_force_left_ev_angstrom": 0.175, "quench_ps": 13.8, "structure_from_learned_potential": {"lattice_angstrom": [[12.272, 0.0, 0.0], [0.0, 12.272, 0.0], [0.0, 0.0, 33.931]], "sites_fractional": [["Ga", 0.9728, 0.9755, 0.434], ["Ga", 0.2799, 0.2973, 0.4516], ["Ga", 0.9702, 0.484, 0.4475], ["Ga", 0.4109, 0.7408, 0.4652], ["Ga", 0.4764, 0.9952, 0.4429], ["Ga", 0.7728, 0.2751, 0.4577], ["Ga", 0.5173, 0.4277, 0.4746], ["Ga", 0.6923, 0.7601, 0.4677], ["Sb", 0.1247, 0.3832, 0.4067], ["Sb", 0.3612, 0.1364, 0.4025], ["Sb", 0.1381, 0.8569, 0.4132], ["Sb", 0.4154, 0.6105, 0.4049], ["Sb", 0.6255, 0.3734, 0.4097], ["Sb", 0.8765, 0.1441, 0.4054], ["Sb", 0.6282, 0.8825, 0.4063], ["Sb", 0.8516, 0.6384, 0.4144], ["Ga", 0.0063, 0.2553, 0.3603], ["Ga", 0.2373, 0.9922, 0.3628], ["Ga", 0.9989, 0.7512, 0.3657], ["Ga", 0.2558, 0.5118, 0.3635], ["Ga", 0.5022, 0.2505, 0.3615], ["Ga", 0.7577, 0.0093, 0.3615], ["Ga", 0.5048, 0.7544, 0.3604], ["Ga", 0.7495, 0.505, 0.364], ["Sb", 0.125, 0.125, 0.3165], ["Sb", 0.375, 0.375, 0.3165], ["Sb", 0.125, 0.625, 0.3165], ["Sb", 0.375, 0.875, 0.3165], ["Sb", 0.625, 0.125, 0.3165], ["Sb", 0.875, 0.375, 0.3165], ["Sb", 0.625, 0.625, 0.3165], ["Sb", 0.875, 0.875, 0.3165], ["Ga", 0.0, 0.0, 0.2713], ["Ga", 0.25, 0.25, 0.2713], ["Ga", 0.0, 0.5, 0.2713], ["Ga", 0.25, 0.75, 0.2713], ["Ga", 0.5, 0.0, 0.2713], ["Ga", 0.75, 0.25, 0.2713], ["Ga", 0.5, 0.5, 0.2713], ["Ga", 0.75, 0.75, 0.2713], ["Sb", 0.125, 0.375, 0.226], ["Sb", 0.375, 0.125, 0.226], ["Sb", 0.125, 0.875, 0.226], ["Sb", 0.375, 0.625, 0.226], ["Sb", 0.625, 0.375, 0.226], ["Sb", 0.875, 0.125, 0.226], ["Sb", 0.625, 0.875, 0.226], ["Sb", 0.875, 0.625, 0.226], ["Ga", 0.0, 0.25, 0.1808], ["Ga", 0.25, 0.0, 0.1808], ["Ga", 0.0, 0.75, 0.1808], ["Ga", 0.25, 0.5, 0.1808], ["Ga", 0.5, 0.25, 0.1808], ["Ga", 0.75, 0.0, 0.1808], ["Ga", 0.5, 0.75, 0.1808], ["Ga", 0.75, 0.5, 0.1808], ["Sb", 0.125, 0.125, 0.1356], ["Sb", 0.375, 0.375, 0.1356], ["Sb", 0.125, 0.625, 0.1356], ["Sb", 0.375, 0.875, 0.1356], ["Sb", 0.625, 0.125, 0.1356], ["Sb", 0.875, 0.375, 0.1356], ["Sb", 0.625, 0.625, 0.1356], ["Sb", 0.875, 0.875, 0.1356], ["Ga", 0.9977, 0.0018, 0.0894], ["Ga", 0.2472, 0.2488, 0.0904], ["Ga", 0.998, 0.5012, 0.0913], ["Ga", 0.2508, 0.75, 0.0913], ["Ga", 0.4947, 0.0078, 0.0898], ["Ga", 0.7406, 0.2556, 0.0879], ["Ga", 0.5071, 0.4972, 0.0893], ["Ga", 0.7465, 0.7532, 0.089], ["Sb", 0.124, 0.3782, 0.0467], ["Sb", 0.3684, 0.1324, 0.0431], ["Sb", 0.1346, 0.8786, 0.045], ["Sb", 0.377, 0.6229, 0.0464], ["Sb", 0.6201, 0.3811, 0.0377], ["Sb", 0.8689, 0.1266, 0.0453], ["Sb", 0.6294, 0.891, 0.0459], ["Sb", 0.8832, 0.6279, 0.0445], ["Ga", 0.9741, 0.2793, 0.0042], ["Ga", 0.2703, 0.9841, 0.9963], ["Ga", 0.0619, 0.7036, 0.009], ["Ga", 0.2662, 0.4842, 0.0014], ["Ga", 0.4583, 0.2784, 0.993], ["Ga", 0.7829, 0.9799, 0.9951], ["Ga", 0.4603, 0.7998, 0.0155], ["Ga", 0.7833, 0.4891, 0.9973], ["O", 0.0066, 0.996, 0.82], ["O", 0.6984, 0.0188, 0.9489], ["Al", 0.7447, 0.9435, 0.9063], ["Al", 0.9405, 0.1271, 0.9401], ["O", 0.2, 0.9989, 0.8645], ["O", 0.8912, 0.365, 0.4752], ["O", 0.8445, 0.8335, 0.6663], ["O", 0.2269, 0.0291, 0.7906], ["Al", 0.6387, 0.0726, 0.5227], ["Al", 0.1206, 0.5825, 0.6975], ["Al", 0.8773, 0.5317, 0.9071], ["O", 0.8604, 0.3615, 0.9823], ["O", 0.0225, 0.0947, 0.8974], ["Al", 0.7664, 0.3255, 0.6151], ["Al", 0.1601, 0.8081, 0.6355], ["O", 0.9832, 0.873, 0.7482], ["Al", 0.1389, 0.7072, 0.8522], ["Ba", 0.5198, 0.1827, 0.6272], ["Al", 0.617, 0.9139, 0.5913], ["Al", 0.4899, 0.7028, 0.7681], ["Al", 0.1968, 0.2016, 0.6195], ["Al", 0.5093, 0.8084, 0.6734], ["O", 0.3687, 0.0757, 0.5419], ["O", 0.1762, 0.6772, 0.6623], ["O", 0.5607, 0.389, 0.8169], ["O", 0.071, 0.8679, 0.674], ["O", 0.8538, 0.3916, 0.8876], ["Al", 0.5052, 0.0198, 0.7194], ["Al", 0.3404, 0.2049, 0.6964], ["Al", 0.6931, 0.1044, 0.8493], ["O", 0.6043, 0.1254, 0.8884], ["O", 0.3545, 0.6771, 0.7773], ["Al", 0.7141, 0.0963, 0.7507], ["Al", 0.7799, 0.7106, 0.561], ["Al", 0.0991, 0.635, 0.9356], ["Al", 0.1175, 0.9131, 0.8357], ["O", 0.4032, 0.1249, 0.8323], ["O", 0.6719, 0.0312, 0.6132], ["O", 0.5081, 0.8752, 0.6202], ["Al", 0.1696, 0.0816, 0.906], ["O", 0.2758, 0.8937, 0.6364], ["O", 0.3739, 0.3224, 0.6703], ["Al", 0.2713, 0.4113, 0.6577], ["O", 0.0281, 0.5135, 0.4987], ["O", 0.6092, 0.1645, 0.781], ["Al", 0.5102, 0.4368, 0.7706], ["Al", 0.7165, 0.4769, 0.5441], ["O", 0.4753, 0.5183, 0.5186], ["O", 0.8245, 0.0309, 0.7714], ["Al", 0.9321, 0.1888, 0.7196], ["Al", 0.7951, 0.0609, 0.592], ["Al", 0.1762, 0.1341, 0.7562], ["O", 0.2951, 0.1303, 0.6494], ["O", 0.6316, 0.8772, 0.8863], ["Al", 0.9135, 0.5443, 0.5936], ["Al", 0.4404, 0.1746, 0.5128], ["Al", 0.2982, 0.6401, 0.6379], ["O", 0.027, 0.8029, 0.8574], ["Al", 0.533, 0.6432, 0.535], ["O", 0.7685, 0.7922, 0.5148], ["O", 0.555, 0.7155, 0.4896], ["O", 0.6171, 0.3586, 0.7436], ["O", 0.9186, 0.0018, 0.6105], ["O", 0.4106, 0.7177, 0.6519], ["O", 0.6768, 0.3181, 0.6562], ["O", 0.818, 0.4186, 0.709], ["Ba", 0.7081, 0.5878, 0.8208], ["Al", 0.0512, 0.2974, 0.7982], ["O", 0.8141, 0.1953, 0.9327], ["Al", 0.1487, 0.378, 0.5743], ["Al", 0.0449, 0.9959, 0.5783], ["Al", 0.8839, 0.7735, 0.8642], ["O", 0.0068, 0.5209, 0.6798], ["O", 0.1317, 0.0515, 0.544], ["O", 0.2345, 0.2482, 0.7291], ["Al", 0.3081, 0.994, 0.6697], ["O", 0.0089, 0.5298, 0.9252], ["Al", 0.2208, 0.7142, 0.7773], ["O", 0.7719, 0.0219, 0.5411], ["Al", 0.8762, 0.422, 0.7569], ["O", 0.5155, 0.1751, 0.9577], ["O", 0.9262, 0.684, 0.5585], ["O", 0.1625, 0.6012, 0.9819], ["O", 0.0779, 0.1216, 0.6178], ["O", 0.6811, 0.359, 0.574], ["O", 0.2254, 0.8406, 0.7435], ["Ba", 0.4765, 0.3026, 0.8842], ["Al", 0.6608, 0.3029, 0.7953], ["Al", 0.9506, 0.1551, 0.6398], ["Al", 0.7585, 0.7516, 0.6381], ["O", 0.056, 0.5168, 0.5831], ["Al", 0.9425, 0.0852, 0.8537], ["O", 0.1658, 0.2104, 0.8039], ["O", 0.3206, 0.6611, 0.5022], ["Al", 0.9531, 0.4012, 0.521], ["O", 0.2965, 0.2067, 0.4949], ["Al", 0.0261, 0.7847, 0.5556], ["O", 0.116, 0.6755, 0.7374], ["Al", 0.1042, 0.57, 0.5377], ["O", 0.4359, 0.9391, 0.6855], ["Al", 0.2556, 0.1208, 0.8351], ["O", 0.5659, 0.9477, 0.5436], ["Al", 0.4253, 0.9471, 0.5278], ["O", 0.1355, 0.617, 0.8126], ["O", 0.8535, 0.8474, 0.9085], ["O", 0.2322, 0.0309, 0.9474], ["Al", 0.2359, 0.1393, 0.5365], ["O", 0.356, 0.3849, 0.9739], ["O", 0.3381, 0.8649, 0.5554], ["O", 0.0784, 0.8577, 0.5967], ["O", 0.8693, 0.4237, 0.6244], ["O", 0.4432, 0.6984, 0.5687], ["O", 0.8566, 0.4764, 0.5497], ["Al", 0.7098, 0.3208, 0.7063], ["O", 0.3407, 0.511, 0.633], ["O", 0.256, 0.7207, 0.5983], ["Al", 0.0491, 0.5156, 0.7963], ["O", 0.9288, 0.9977, 0.9607], ["O", 0.4406, 0.9894, 0.7657], ["Al", 0.6562, 0.1693, 0.9355], ["O", 0.3483, 0.4276, 0.4674], ["O", 0.9524, 0.216, 0.8331], ["O", 0.6434, 0.0008, 0.7233], ["Ba", 0.4549, 0.9893, 0.9177], ["O", 0.65, 0.3159, 0.9295], ["Ba", 0.5334, 0.548, 0.6789], ["O", 0.8609, 0.9349, 0.4646], ["O", 0.786, 0.3897, 0.7965], ["Al", 0.9228, 0.8527, 0.9546], ["O", 0.5253, 0.0761, 0.4864], ["O", 0.7737, 0.5068, 0.9425], ["Ba", 0.1022, 0.3546, 0.8991], ["O", 0.8078, 0.6344, 0.6127], ["Al", 0.8448, 0.9176, 0.5142], ["O", 0.9593, 0.3011, 0.7556], ["O", 0.8281, 0.8367, 0.992], ["O", 0.2194, 0.4738, 0.702], ["O", 0.032, 0.2249, 0.9581], ["O", 0.6394, 0.736, 0.6647], ["Al", 0.6472, 0.8559, 0.8352], ["O", 0.2025, 0.8065, 0.82], ["O", 0.1814, 0.6567, 0.8961], ["O", 0.137, 0.7105, 0.5355], ["O", 0.2371, 0.1933, 0.8828], ["O", 0.3843, 0.8861, 0.9824], ["Al", 0.9611, 0.9974, 0.7701], ["O", 0.5207, 0.7715, 0.7243], ["O", 0.5772, 0.7624, 0.8055], ["O", 0.9975, 0.4083, 0.829], ["O", 0.9293, 0.5455, 0.771], ["O", 0.6671, 0.4158, 0.502], ["O", 0.923, 0.0678, 0.6818], ["O", 0.4681, 0.1492, 0.7046], ["Ba", 0.7468, 0.8212, 0.7379], ["O", 0.5671, 0.172, 0.5521], ["O", 0.8097, 0.0369, 0.8691], ["Al", 0.3015, 0.9537, 0.7564], ["Al", 0.7878, 0.3459, 0.934], ["O", 0.7241, 0.8162, 0.5916], ["O", 0.7142, 0.1985, 0.5008], ["O", 0.7789, 0.2033, 0.7244], ["O", 0.2248, 0.4828, 0.5414], ["O", 0.4984, 0.3007, 0.5035], ["O", 0.8614, 0.6337, 0.8724], ["Al", 0.3329, 0.5147, 0.5086], ["O", 0.2385, 0.2451, 0.5721], ["O", 0.2607, 0.044, 0.7168], ["O", 0.0351, 0.1066, 0.7465], ["Al", 0.3889, 0.8079, 0.6042], ["O", 0.4068, 0.8921, 0.4781], ["Al", 0.9415, 0.9342, 0.6612], ["O", 0.7355, 0.2364, 0.836], ["Al", 0.5045, 0.0726, 0.8019], ["Al", 0.9264, 0.4117, 0.6721], ["Al", 0.0928, 0.817, 0.7234], ["O", 0.1699, 0.3457, 0.6284], ["Al", 0.2858, 0.7324, 0.5465], ["O", 0.6171, 0.9974, 0.8223], ["Al", 0.2481, 0.3903, 0.7452], ["O", 0.3796, 0.4045, 0.7601], ["O", 0.9674, 0.9075, 0.5395], ["Al", 0.8587, 0.3276, 0.8396], ["O", 0.7834, 0.807, 0.8286], ["O", 0.9586, 0.2682, 0.6745], ["Al", 0.6282, 0.2896, 0.5284], ["O", 0.6712, 0.612, 0.5496], ["O", 0.5536, 0.5707, 0.7611], ["O", 0.0423, 0.322, 0.5466], ["O", 0.1353, 0.4136, 0.7755], ["O", 0.0264, 0.7516, 0.956], ["O", 0.8348, 0.1959, 0.6081]]}, "structure_after_r2scan": {"lattice_angstrom": [[12.272, 0.0, 0.0], [0.0, 12.272, 0.0], [0.0, 0.0, 33.931]], "sites_fractional": [["Ga", 0.978, 0.9663, 0.4343], ["Ga", 0.2824, 0.2854, 0.4508], ["Ga", 0.9718, 0.475, 0.4477], ["Ga", 0.4175, 0.7286, 0.4646], ["Ga", 0.4782, 0.9849, 0.4418], ["Ga", 0.7788, 0.2608, 0.4569], ["Ga", 0.521, 0.4136, 0.4744], ["Ga", 0.7001, 0.745, 0.466], ["Sb", 0.1275, 0.3799, 0.4069], ["Sb", 0.3643, 0.1293, 0.4022], ["Sb", 0.1422, 0.8496, 0.4134], ["Sb", 0.421, 0.6032, 0.4034], ["Sb", 0.6305, 0.3621, 0.4104], ["Sb", 0.8836, 0.1351, 0.4049], ["Sb", 0.6322, 0.8761, 0.4067], ["Sb", 0.8522, 0.6299, 0.4157], ["Ga", 0.0074, 0.2553, 0.3599], ["Ga", 0.2356, 0.9894, 0.3624], ["Ga", 0.9987, 0.7504, 0.3654], ["Ga", 0.2563, 0.5117, 0.3635], ["Ga", 0.5022, 0.2486, 0.3612], ["Ga", 0.7566, 0.0069, 0.3615], ["Ga", 0.5044, 0.7539, 0.3599], ["Ga", 0.7461, 0.5012, 0.3644], ["Sb", 0.125, 0.125, 0.3165], ["Sb", 0.375, 0.375, 0.3165], ["Sb", 0.125, 0.625, 0.3165], ["Sb", 0.375, 0.875, 0.3165], ["Sb", 0.625, 0.125, 0.3165], ["Sb", 0.875, 0.375, 0.3165], ["Sb", 0.625, 0.625, 0.3165], ["Sb", 0.875, 0.875, 0.3165], ["Ga", 0.0, 0.0, 0.2713], ["Ga", 0.25, 0.25, 0.2713], ["Ga", 0.0, 0.5, 0.2713], ["Ga", 0.25, 0.75, 0.2713], ["Ga", 0.5, 0.0, 0.2713], ["Ga", 0.75, 0.25, 0.2713], ["Ga", 0.5, 0.5, 0.2713], ["Ga", 0.75, 0.75, 0.2713], ["Sb", 0.125, 0.375, 0.226], ["Sb", 0.375, 0.125, 0.226], ["Sb", 0.125, 0.875, 0.226], ["Sb", 0.375, 0.625, 0.226], ["Sb", 0.625, 0.375, 0.226], ["Sb", 0.875, 0.125, 0.226], ["Sb", 0.625, 0.875, 0.226], ["Sb", 0.875, 0.625, 0.226], ["Ga", 0.0, 0.25, 0.1808], ["Ga", 0.25, 0.0, 0.1808], ["Ga", 0.0, 0.75, 0.1808], ["Ga", 0.25, 0.5, 0.1808], ["Ga", 0.5, 0.25, 0.1808], ["Ga", 0.75, 0.0, 0.1808], ["Ga", 0.5, 0.75, 0.1808], ["Ga", 0.75, 0.5, 0.1808], ["Sb", 0.125, 0.125, 0.1356], ["Sb", 0.375, 0.375, 0.1356], ["Sb", 0.125, 0.625, 0.1356], ["Sb", 0.375, 0.875, 0.1356], ["Sb", 0.625, 0.125, 0.1356], ["Sb", 0.875, 0.375, 0.1356], ["Sb", 0.625, 0.625, 0.1356], ["Sb", 0.875, 0.875, 0.1356], ["Ga", 0.9997, 0.9986, 0.0897], ["Ga", 0.2491, 0.2463, 0.0905], ["Ga", 0.9999, 0.4987, 0.0911], ["Ga", 0.2526, 0.7478, 0.0915], ["Ga", 0.4964, 0.0061, 0.0899], ["Ga", 0.7426, 0.2522, 0.088], ["Ga", 0.5098, 0.4942, 0.0896], ["Ga", 0.7507, 0.7494, 0.0891], ["Sb", 0.1242, 0.3724, 0.0463], ["Sb", 0.3686, 0.1267, 0.0429], ["Sb", 0.1341, 0.8723, 0.0443], ["Sb", 0.3765, 0.616, 0.0469], ["Sb", 0.6212, 0.3754, 0.0373], ["Sb", 0.8678, 0.1182, 0.0452], ["Sb", 0.6305, 0.8856, 0.0462], ["Sb", 0.884, 0.6218, 0.0432], ["Ga", 0.9756, 0.2682, 0.0051], ["Ga", 0.2718, 0.976, 0.9967], ["Ga", 0.0646, 0.6948, 0.0087], ["Ga", 0.2695, 0.4753, 0.0017], ["Ga", 0.4622, 0.2684, 0.993], ["Ga", 0.784, 0.9675, 0.9954], ["Ga", 0.462, 0.7913, 0.0173], ["Ga", 0.786, 0.4788, 0.997], ["O", 0.0114, 0.9825, 0.82], ["O", 0.7013, 0.0062, 0.9484], ["Al", 0.7495, 0.9303, 0.9062], ["Al", 0.9441, 0.1139, 0.9408], ["O", 0.2035, 0.9857, 0.8638], ["O", 0.8953, 0.3531, 0.4745], ["O", 0.8497, 0.8181, 0.666], ["O", 0.2335, 0.0157, 0.7897], ["Al", 0.6433, 0.0588, 0.5219], ["Al", 0.1264, 0.5681, 0.6967], ["Al", 0.8831, 0.5189, 0.9069], ["O", 0.8632, 0.3512, 0.9823], ["O", 0.0273, 0.083, 0.8977], ["Al", 0.7712, 0.3105, 0.6151], ["Al", 0.1659, 0.7931, 0.6346], ["O", 0.9905, 0.858, 0.7484], ["Al", 0.1429, 0.6931, 0.8516], ["Ba", 0.5236, 0.1707, 0.6261], ["Al", 0.6217, 0.8992, 0.5909], ["Al", 0.4953, 0.6879, 0.7681], ["Al", 0.2015, 0.1865, 0.6185], ["Al", 0.514, 0.7921, 0.6727], ["O", 0.3734, 0.0622, 0.5414], ["O", 0.1814, 0.6611, 0.6608], ["O", 0.5648, 0.3727, 0.8168], ["O", 0.0762, 0.8525, 0.6734], ["O", 0.86, 0.3778, 0.8876], ["Al", 0.5115, 0.0044, 0.7186], ["Al", 0.344, 0.1864, 0.6958], ["Al", 0.698, 0.0909, 0.8494], ["O", 0.6088, 0.112, 0.8882], ["O", 0.3598, 0.6636, 0.777], ["Al", 0.7196, 0.0809, 0.7505], ["Al", 0.7849, 0.697, 0.5599], ["Al", 0.1038, 0.6247, 0.9355], ["Al", 0.1214, 0.8985, 0.8354], ["O", 0.4081, 0.1122, 0.8315], ["O", 0.6767, 0.0156, 0.6132], ["O", 0.5132, 0.8609, 0.6202], ["Al", 0.1754, 0.068, 0.9055], ["O", 0.2813, 0.8779, 0.6357], ["O", 0.3763, 0.3047, 0.6698], ["Al", 0.2762, 0.3952, 0.6569], ["O", 0.0313, 0.5005, 0.4989], ["O", 0.615, 0.1503, 0.7805], ["Al", 0.5158, 0.4215, 0.7706], ["Al", 0.7219, 0.4618, 0.5438], ["O", 0.4804, 0.5055, 0.5185], ["O", 0.8305, 0.0161, 0.7708], ["Al", 0.9372, 0.1731, 0.7195], ["Al", 0.7993, 0.0462, 0.5918], ["Al", 0.1812, 0.1203, 0.7563], ["O", 0.2995, 0.1139, 0.6482], ["O", 0.637, 0.8633, 0.886], ["Al", 0.9179, 0.5287, 0.5935], ["Al", 0.4438, 0.1614, 0.512], ["Al", 0.3038, 0.6239, 0.6362], ["O", 0.0305, 0.7882, 0.8563], ["Al", 0.5399, 0.6304, 0.534], ["O", 0.774, 0.7789, 0.514], ["O", 0.5617, 0.7025, 0.4886], ["O", 0.6233, 0.3445, 0.7436], ["O", 0.9233, 0.9871, 0.6105], ["O", 0.4155, 0.7014, 0.651], ["O", 0.6816, 0.3034, 0.6562], ["O", 0.8239, 0.4029, 0.709], ["Ba", 0.7072, 0.5727, 0.8228], ["Al", 0.0566, 0.2828, 0.7982], ["O", 0.8183, 0.1831, 0.9332], ["Al", 0.1534, 0.3642, 0.5737], ["Al", 0.0496, 0.9817, 0.5779], ["Al", 0.8877, 0.7595, 0.8637], ["O", 0.012, 0.5062, 0.6797], ["O", 0.1368, 0.0378, 0.5441], ["O", 0.2405, 0.233, 0.7292], ["Al", 0.3147, 0.978, 0.6687], ["O", 0.0154, 0.5177, 0.9244], ["Al", 0.2263, 0.7008, 0.7768], ["O", 0.7758, 0.0086, 0.5411], ["Al", 0.8818, 0.4069, 0.757], ["O", 0.5194, 0.1644, 0.9574], ["O", 0.9304, 0.6697, 0.5578], ["O", 0.1653, 0.5932, 0.982], ["O", 0.0824, 0.1073, 0.6177], ["O", 0.686, 0.3447, 0.5741], ["O", 0.2311, 0.8275, 0.7432], ["Ba", 0.4766, 0.2843, 0.8853], ["Al", 0.6664, 0.2882, 0.7953], ["Al", 0.9554, 0.1397, 0.6399], ["Al", 0.7635, 0.7364, 0.6375], ["O", 0.0605, 0.5028, 0.5832], ["Al", 0.9475, 0.0715, 0.8539], ["O", 0.1708, 0.1963, 0.8038], ["O", 0.3261, 0.6488, 0.5021], ["Al", 0.9577, 0.3864, 0.5204], ["O", 0.3005, 0.1928, 0.4942], ["Al", 0.0285, 0.7715, 0.5549], ["O", 0.1238, 0.6616, 0.7365], ["Al", 0.1073, 0.5565, 0.5376], ["O", 0.4401, 0.9209, 0.6861], ["Al", 0.2608, 0.107, 0.8346], ["O", 0.5705, 0.9337, 0.5434], ["Al", 0.4306, 0.9343, 0.5268], ["O", 0.1418, 0.6028, 0.812], ["O", 0.8578, 0.8337, 0.908], ["O", 0.2381, 0.0188, 0.9468], ["Al", 0.2407, 0.1256, 0.5358], ["O", 0.3594, 0.3753, 0.9743], ["O", 0.3437, 0.851, 0.5544], ["O", 0.0834, 0.8428, 0.596], ["O", 0.8737, 0.4085, 0.6246], ["O", 0.4539, 0.6866, 0.5686], ["O", 0.8618, 0.4606, 0.5497], ["Al", 0.7152, 0.3055, 0.7062], ["O", 0.3465, 0.4945, 0.6322], ["O", 0.2625, 0.7055, 0.5968], ["Al", 0.0558, 0.5004, 0.7961], ["O", 0.9307, 0.9845, 0.9607], ["O", 0.4468, 0.9761, 0.7651], ["Al", 0.6603, 0.1575, 0.9353], ["O", 0.352, 0.4147, 0.4676], ["O", 0.9574, 0.2021, 0.8333], ["O", 0.6492, 0.9847, 0.7232], ["Ba", 0.4627, 0.9722, 0.9203], ["O", 0.6542, 0.3038, 0.9288], ["Ba", 0.5368, 0.5334, 0.6802], ["O", 0.8649, 0.9284, 0.4645], ["O", 0.7911, 0.3763, 0.7966], ["Al", 0.9247, 0.8397, 0.9545], ["O", 0.5282, 0.0621, 0.4863], ["O", 0.7789, 0.4954, 0.9419], ["Ba", 0.1003, 0.3356, 0.9014], ["O", 0.814, 0.6199, 0.6125], ["Al", 0.8487, 0.9052, 0.5136], ["O", 0.9645, 0.2855, 0.7558], ["O", 0.8281, 0.8241, 0.9913], ["O", 0.2243, 0.4586, 0.701], ["O", 0.0342, 0.2118, 0.9593], ["O", 0.6447, 0.7209, 0.6643], ["Al", 0.6519, 0.8426, 0.8349], ["O", 0.2074, 0.7926, 0.8198], ["O", 0.1867, 0.648, 0.896], ["O", 0.1395, 0.6974, 0.5348], ["O", 0.2422, 0.1801, 0.8823], ["O", 0.3868, 0.8789, 0.9846], ["Al", 0.9667, 0.9825, 0.77], ["O", 0.5261, 0.7521, 0.7235], ["O", 0.5805, 0.7491, 0.8055], ["O", 0.0031, 0.394, 0.8287], ["O", 0.9375, 0.5298, 0.7702], ["O", 0.6728, 0.4005, 0.5019], ["O", 0.9292, 0.0524, 0.6818], ["O", 0.4735, 0.1326, 0.703], ["Ba", 0.7525, 0.8038, 0.7374], ["O", 0.5737, 0.1576, 0.5518], ["O", 0.8147, 0.0234, 0.8691], ["Al", 0.3079, 0.941, 0.7555], ["Al", 0.7915, 0.334, 0.9341], ["O", 0.7288, 0.8012, 0.5912], ["O", 0.7183, 0.1838, 0.4996], ["O", 0.7843, 0.188, 0.7242], ["O", 0.2291, 0.4703, 0.5414], ["O", 0.5023, 0.2877, 0.504], ["O", 0.8663, 0.6197, 0.8718], ["Al", 0.3379, 0.502, 0.5085], ["O", 0.2433, 0.2313, 0.5715], ["O", 0.268, 0.0313, 0.7157], ["O", 0.0407, 0.0915, 0.7463], ["Al", 0.3968, 0.7912, 0.6025], ["O", 0.4111, 0.8797, 0.4774], ["Al", 0.9463, 0.9191, 0.6609], ["O", 0.7411, 0.222, 0.8358], ["Al", 0.51, 0.059, 0.8016], ["Al", 0.9321, 0.3965, 0.672], ["Al", 0.099, 0.803, 0.7228], ["O", 0.1741, 0.3307, 0.6277], ["Al", 0.2854, 0.7221, 0.5449], ["O", 0.6229, 0.9841, 0.822], ["Al", 0.2536, 0.3757, 0.7442], ["O", 0.3859, 0.3936, 0.7575], ["O", 0.9708, 0.8946, 0.5394], ["Al", 0.8637, 0.3138, 0.8394], ["O", 0.7873, 0.7918, 0.8281], ["O", 0.9644, 0.253, 0.6746], ["Al", 0.6334, 0.2751, 0.5279], ["O", 0.6777, 0.5974, 0.5488], ["O", 0.5598, 0.5559, 0.7621], ["O", 0.0474, 0.3079, 0.5461], ["O", 0.1423, 0.3988, 0.7752], ["O", 0.0289, 0.7404, 0.9553], ["O", 0.8393, 0.1807, 0.6085]]}, "definitions": "The barrier for holes is the channel's valence edge less the insulator's, and that for electrons is the insulator's conduction edge less the channel's. By our own rule, the glass's valence edge passes over one filled level for every 20 anions, which in oxides usually puts it 0.2 to 0.7 eV under the highest, and with nitrogen can put it further. Its conduction edge passes over up to as many empty levels that are spread over fewer than ten atoms.", "run_times": ["r²SCAN and HSE06 on the channel's crystal in our DFT code (8 atoms): 64 s on 16 vCPUs (AMD EPYC).", "melt, quench and vibrations of the glass with PET-MAD, 6 runs (120 atoms): 1,122 to 2,583 s each on 4 vCPUs (AMD EPYC, Intel Xeon).", "r²SCAN relaxation of the glass in our DFT code, 6 runs (120 atoms): 113 to 193 s each on 16 vCPUs (AMD EPYC, Intel Xeon).", "levels of the glass in our DFT code, once with HSE06 and twice with dielectric-dependent PBE0, 6 runs (120 atoms): 149 to 321 s each on 16 vCPUs (AMD EPYC, Intel Xeon).", "melt and quench of the insulator on the channel with PET-MAD, 10 runs (279 atoms): 726 to 1,341 s each on 16 vCPUs (AMD EPYC, Intel Xeon).", "r²SCAN relaxation of the stack in our DFT code, 10 runs (279 atoms): 305 to 734 s each on 16 vCPUs (AMD EPYC, Intel Xeon)."]}